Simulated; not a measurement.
{"formula": "CaPdZn", "space_group": "Pnma", "property": "optical response and colour of a metal", "method": {"name": "r²SCAN", "program": "dft", "known_error": "In our tests on 21 metals, its reflectance near 633 nm missed the measured one by 4 percentage points in the median, but by 19 to 28 in copper, TiN and AuAl₂, and in an earlier test by 38 in VN."}, "notes": ["The spectrum is that of independent particles, without local fields or spin–orbit coupling. The free electrons' damping isn't calculated, but taken as 0.1 eV. The transitions between bands are smeared by 0.1 eV, and their lifetimes, which would smooth peaks and dips, are left out.", "A reflectance is a flat surface's at normal incidence, and the colour is that of its mirror reflection in daylight. They and ε are means over polarisations. The film is free-standing and has that mean ε, and the sunlight is AM1.5G. The sphere is far smaller than the wavelength, and a value for a range is a mean over photon energy.", "The lowest plasmon is taken as the first energy at which ε₁ rises through zero with an ε₂ under 2, or under 5 if that zero is sharp. The strongest peak of energy loss can lie far higher."], "values": {"unscreened_plasma_energy_of_free_electrons_eV": 4.91, "least_unscreened_plasma_energy_over_polarisations_eV": 4.45, "polarisation_of_plasmon_and_onset": "along b", "lowest_plasmon_eV": 6.81, "interband_onset_eV": null, "reflectance_percent": {"450 nm": 54, "550 nm": 69, "633 nm": 65, "650 nm": 64}, "permittivity_at_633_nm": {"ε1": -10, "ε2": 19}, "interband_ε2": {"0.5 eV": 54, "0.75 eV": 42, "1 eV": 25, "1.25 eV": 20, "1.5 eV": 19, "2 eV": 18, "3 eV": 6.7, "5 eV": 3.3}, "plasmonic_quality_−ε1/ε2_at_633_nm": 0.54, "colour_CIELAB": {"L*": 86, "a*": -6, "b*": 11, "C*": 12}, "sunlight_absorbed_by_an_opaque_piece_percent": 34, "daylight_through_a_10_nm_film_percent": 31, "width_of_hyperbolic_range_eV": 0.0, "absorption_of_a_small_sphere_in_water_um2_per_um3": {"400 to 700 nm": 27, "700 to 1350 nm": 6.0}, "mean_interband_ε2_from_800_to_2500_nm": 30}, "structure": {"cell": {"a": 7.127, "b": 4.401, "c": 7.628}, "sites": [["Ca", "4c", 0.0099, 0.25, 0.1935], ["Pd", "4c", 0.2975, 0.25, 0.9012], ["Zn", "4c", 0.1698, 0.25, 0.5801]], "relaxed_in": "r²SCAN", "starting_structure": "a calculated one from the Materials Project"}, "ground_state": {"method": "r²SCAN", "program": "dft", "energy_above_hull_meV_per_atom": 0, "magnetic_order": "none"}, "notes_on_the_results": {"notes": ["The free electrons' plasma energy is 4.91 eV (4.5 along a, 5.6 along b and 4.6 along c). The plasmon is given for light polarised along b, where the crystal conducts best. With the transitions between bands, the lowest plasmon lies at 6.81 eV, where that polarisation's ε₁ rises through zero and ε₂, with the free electrons' part, is 1.8. By axis, the lowest plasmons are: none under 8 eV (a zero at 6.82 eV is too damped) along a, 6.81 eV along b and none under 8 eV (a zero at 7.45 eV is too damped) along c.", "For light polarised along b, the ε₂ of the transitions between bands is already over 1 at 0.3 eV, the lowest energy that is looked at, so no onset is given. A clear window, in which it stays under 1 just above the plasmon, is looked for only where the plasmon lies under 5 eV.", "At 633 nm, by axis, ε is −3.5 + 20i along a, −12 + 16i along b and −15 + 20i along c. Depending on the polarisation, it reflects 57% along a, 68% along b and 71% along c, a contrast of 13 points by the unrounded values.", "The absorption of a small sphere of it in water has no strong, clear peak between 0.5 and 5 eV, but rises to 113 μm² per μm³ by 5 eV. The sphere's plasmon needs ε₁ near −3.5 and a small ε₂.", "From 6.81 eV to 7.45 eV, ε₁ is negative for one polarisation and positive for another. But to count as hyperbolic it has to be larger in size than ε₂ in both, and no such range is 0.05 eV wide. Within that stretch it comes nearest at 6.90 eV, where ε is 0.12 + 2.2i along a, 0.23 + 1.8i along b and −0.24 + 2.0i along c."]}, "run_times": {"this_property": ["r²SCAN single point with independent-particle optics (12 atoms, 240 k-points, 60-point k-mesh for the optics, 191 bands, k·p interpolation between the k-points): 2.7 min on 4 vCPUs (AMD EPYC)."]}}